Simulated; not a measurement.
{"film": "RuSi", "face": "CsCl-type RuSi(110)", "precursor": "RuCp2", "co_reactants": ["SiH3Cl"], "abbreviations": {"CpH": "cyclopentadiene, C5H6", "Cp": "cyclopentadienyl, C5H5"}, "about": "A calculated cycle of thermal atomic layer deposition (ALD), in growth on one face of the film itself, so it says nothing of nucleation on another material. Its values are calculated, and use a measurement only where they say so. The precursor and the process may never have been tried, and volatility wasn't calculated. * marks an adsorbed species, (g) a gas and (s) a solid. Formulas show which atoms are joined, and no multiple bonds.", "caveat": "In rev-vdW-DF2's tests of this slab with Cl, CO and an adatom, a finer k-mesh than the energies' moved an energy of adsorption by up to 0.03 eV (1.5%), a wider cell (where the site was the same) by 0.02 eV (1.1%), and more held layers by 0.04 eV (2.2%), where the percentages are of those energies' mean size. The film is taken to be this form of the crystal, though it may grow in another, or be amorphous.", "series": ["Thermal ALD on CsCl-type RuSi(110) with SiH3Cl, in which the metal's precursor changes", "Thermal ALD on CsCl-type RuSi(110) from RuCp2, in which the co-reactant changes", "Thermal ALD from RuCp2 and SiH3Cl, in which the film or its face changes"], "conditions": "RuCp2 at 10 Pa for 2 s, then SiH3Cl at 100 Pa for 10 s, each followed by 5 s in vacuum.", "method": {"slab": "The slab was cut from the crystal at rev-vdW-DF2's lattice (a = 2.931 Å), and is 6.3 Å thick, with its lowest 50% of atoms held and Ru and Si outermost. In rev-vdW-DF2 it had the lowest surface energy of 8 endings of 5 low-index faces that aren't polar, each in its smallest cell, at chemical potentials midway between those of the film's equilibria with its two neighbouring solids.", "dft": "Plane-wave PAW DFT in our DFT code. Each adsorbed fragment and each step was calculated alone on a slab about 11 to 14 Å wide. Learned potentials proposed poses and paths, and rev-vdW-DF2 gave the structures and the adsorbates' harmonic vibrations. r²SCAN+rVV10, optB88-vdW and RPBE are single points on those. optB88-vdW is close kin to rev-vdW-DF2, so their agreement shows little. RPBE has no dispersion, and can leave a molecule unbound on those structures, which acts as a false barrier to its landing, so its kinetics means little for bulky precursors.", "network": "The steps were listed by rule: the loss of each ligand, the scissions of small fragments, chosen transfers of H and of ligands, and the ways to volatile products. A step outside that list may be faster. A metal complex or silane that any of our cycles doses is taken only in the pose in which it lands, even where a step makes it on the face. Some have a form that is lower by 0.2 to about 2 eV, so such a step can be far too slow. A larger ligand breaks down only by the one or two routes that a rough search with the learned potential PET-MAD found easiest, and takes H in one order. That choice matters: for one Ru precursor, adding other cycles' carbon fragments cut the growth 7 to 600 times, and the precursor's own deposition thousands of times.", "rates": "Harmonic transition-state theory, on the adsorbates' own modes less a saddle's lowest, with those under 50 cm⁻¹ raised to that, and ideal gases with their full entropy. There's no tunnelling, and equivalent paths count once. Diffusion and a molecule's landing in its adsorbed state are assumed to have no barrier. An atom joins or leaves a solid, with no barrier, as a bare adatom. On a flat face a lone one usually lies well above the solid, so the last ligand may leave more easily at a real step or island. A metal atom can also do so with one of the face's O, as at a kink, and in a further run with one halogen. Either can give etching, which may or may not be real. Where DFT's layers of a compound film's own elements, or of Al or Zn, gather into islands, atoms also pass straight between those and the solids, which can speed etching as well as growth, though a step's values are a lone adatom's. Other atoms first have to leave theirs.", "simulation": "Our own mean-field rate equations, with 15 sites a nm² and nothing fitted to measurements, ran from the clean face for up to 100 cycles. Residues can go on building up for thousands, so even a growth that isn't marked as still changing may later fall, or stop. By-products never return, one with a metal, Si or B but no C or H leaves no faster than its vapour pressure in that functional allows (where it isn't also a reactant, and the calculated solids and 100 Pa of O2 can make it up; RPBE's is often many powers of ten above the others', and can give false etching), and the face keeps its structure. In a cycle, residues stay on top and block the face, and a solid that their chemical potentials favour is only noted. The precursor was also run by itself, on the steps that all its cycles on this face share, and once more with its metal's carbides, nitrides, oxides and phosphides free to grow and one atomic layer of the film within reach. Any carbon of its own can also become graphite, with no barrier, in a third such run, and in no other. In those three its own O, and its N except on a nitride, are crowded as its other fragments are. No other solid has a surface of its own, so the model can miss the growth of an oxide that ends a real window. The cycles ended sooner only where they repeated exactly, or were very slow to integrate. Any others are marked as still changing if their deposit varied by over 5% plus 0.005 atoms a nm² in the last 30, unless they swing. A swing's mean can depend on the time steps. The metal and each calculated compound of the film's two elements can grow, with no barrier to nucleation or to mixing, though a bare metal atom reaches a compound only through its pure solid, and one atomic layer of the earlier film can react in each cycle, or in the whole of a reactant's run by itself. Many windows rest on that depth. Si or B that nothing takes up stays adsorbed, so its dose limits itself by assumption. Bare foreign adatoms that are under 1e-20 a site name no solid, unless the face also holds islands of them, or bare carbon chains. A gas whose solids weren't calculated is assumed to have another halide's vapour pressure: RuCl3 takes RuI3's. In rev-vdW-DF2 at 300 °C, 37 pairs of one metal's like chlorides, bromides and iodides, of which at least one was under 100 Pa, differed by a mean 0.8 powers of ten (6% of the free energy of vaporisation), and Mo's and Rh's fluorides by up to 4.", "crowding": "A fragment's binding weakens as in DFT's layers of it, or of one with the same two or more atoms other than H, and steeply beyond the densest, which a small cell can make too sharp for a large ligand. Any other, and NH3, is raised by the layer's spreading pressure times its van der Waals footprint, and if it's volatile by at most its binding. Any attraction in DFT's layers is left out, unless single atoms gather into islands. A gas with a calculated vapour pressure counts as volatile above 1e-4 Pa, a sharp switch that can itself start or stop the growth. Only this cycle's own layers lend their curves, so another cycle on this face may crowd the same fragment differently. A molecule that may lie on top of the layer takes almost no room, so one that evaporates slowly can pile up past a layer. A metal complex's saddle is raised as its reactants are, and any other by the mean of its two sides. There are no hydrogen bonds between unlike species, so NH3 and H2O are hindered too much. In 5678 of our rev-vdW-DF2 calculations of a fragment or a saddle in a layer of another, made after this rule was chosen, the mean rise was 0.52 eV, and 0.80 eV by this rule, whose mean error was 0.50 eV (77% of the rises' mean size). 40% of those layers were of O, CO, Cl or F, and 75% on pure metals. A full layer can jam, since a step's products need their whole size in it, which can give a false lack of growth. Growth can be very sensitive to those sizes: making one residue 7% smaller cut one cycle's a hundredfold, and giving fragments that differ only in H their own sizes, in place of one, moved some onsets by over 200 K, in several functionals alike. The model also assumes that H crowds only H, that bare metal atoms crowd only each other, that a co-reactant's own O, N, halogen, Si, B, Al or Zn species crowd only each other (but for O beside a halide or oxide precursor), and that all the rest crowd each other. In DFT's layers those groups do crowd each other. The assumption stands in for a real layer's defects and for reactions on top of it, so the groups' amounts can add up to more than a real face holds. One further run has a single group. Where a layer was calculated in two cells, and its lone fragment binds more strongly in the wider one than in the narrower, that gain is left out, as is any smaller repulsion."}, "checks_against_measurements": ["This model missed our pass mark against published processes (70% of each outcome right, and temperatures within 50 K, better than guessing their median and 75% in order). So did an earlier version, whose cases guided its changes. It ran at its own doses, on flat faces, and is fitted to no case, but wasn't built blind to any. Growth counted, self-limited or not, at any temperature that the paper tried, unless one foreign solid stayed favoured. The figures are rev-vdW-DF2's. Its new cases are too few for a pass. Of 6 processes that grew the metal, it grew it in 3, but all of those are just old cases with one more dose. In 6 that grew an oxide or a nitride, it grew no metal, but nothing else either. For 7 precursors, its temperatures of decomposition were a mean 219 K from the published ones (42% of the absolute temperature; +162 K with its sign), or 120 K (23%; +40 K) if their carbon can become graphite, against 85 K for guessing their median. Many of the published ones are only upper bounds, and one is disputed. On the old cases, which are no test of the changes, it grew the metal in 19 of the 24 that did (RPBE in 4, and rev-vdW-DF2 in 2 if every adsorbate crowds every other), and wrongly in 3 of the 11 that didn't. It was off by 78 K (16%; +58 K) in 18 lowest reported temperatures of growth, against 47 K for guessing, and by 267 K (50%; +255 K) in 8 of decomposition, or 126 K (24%; +37 K) with graphite, against 86 K. Temperatures outside 50 to 650 °C count as those ends, and without graphite 9 of the 15 precursors didn't decompose below 650 °C. Most of the processes that grew the metal burn the ligands of Ru, Rh or Ir, and none confirms the model's growth from a chloride, or of a silicide or an aluminide.", "Against the tabulated enthalpies of 26 whole reactions of 12 precursors (halides, carbonyls and RuO₄), for each molecule of precursor, the mean absolute error was 1.57 eV (47% of the mean size) in rev-vdW-DF2, 1.59 (47%) in r²SCAN+rVV10, 1.94 (57%) in optB88-vdW and 1.76 (52%) in RPBE. Every one was too far uphill in every method, so the methods' spread doesn't show this error. VASP repeated three of them in all but RPBE, and was a further 0.05 to 0.36 eV uphill (2% to 13% of the error). In rev-vdW-DF2, 93 differences between them of over 0.3 eV (5.1 on average) were 15% off, and 95% had the right sign. So rev-vdW-DF2 missed our pass mark (0.5 eV and 15%). For 3 that burn two precursors' ligands, the mean absolute error was 5.53 eV (8.9% of the mean size) in rev-vdW-DF2, 4.46 (7.1%) in r²SCAN+rVV10, 5.67 (9.1%) in optB88-vdW and 4.88 (7.8%) in RPBE. So rev-vdW-DF2 missed our pass mark (the same).", "Against 15 barriers of small molecules on Ru, Rh, Ir and NiAl, derived from measurements (three are those of functionals that match molecular beams, one of them RPBE), the mean absolute error was 0.41 eV (46% of the mean size) in rev-vdW-DF2, 0.50 (55%) in r²SCAN+rVV10, 0.35 (39%) in optB88-vdW and 0.16 (18%) in RPBE. On average rev-vdW-DF2 put the 7 from the gas 0.56 eV (77%) too low, the 5 splittings on the surface 0.29 eV (31%) too low and the 3 recombinations 0.28 eV (22%) too high. In rev-vdW-DF2, 29 differences between them of over 0.2 eV (0.87 on average) were 58% off, and 86% had the right sign. So rev-vdW-DF2 missed our pass mark (0.2 eV and 25%, with differences under 50% off and 85% right in sign). RPBE met it. Trends between faces are barely tested. No measured case had a halogen, a precursor or a large ligand, or was on Mo or a silicide.", "Against 9 binding energies of H, O and small molecules on Ru, Rh and Ir, derived from measurements, the mean absolute error was 0.33 eV (29% of the mean size) in rev-vdW-DF2, 0.49 (43%) in r²SCAN+rVV10, 0.33 (29%) in optB88-vdW and 0.29 (25%) in RPBE. In rev-vdW-DF2, all of them were too strong. RPBE's error is mostly that of NH₃ and two alkanes, which it binds too weakly or not at all. In rev-vdW-DF2, 7 differences between them of over 0.2 eV (0.61 on average) were 25% off, and 100% had the right sign. So rev-vdW-DF2 missed our pass mark (0.2 eV and 25%, with differences under 50% off and 85% right in sign). Trends between faces are barely tested. No measured case had a halogen, a precursor or a large ligand, or was on Mo or a compound."], "this_network": {"fragments": 74, "steps": {"with a saddle": 93, "with no saddle on their lowest proposed path": 1, "with an estimated top": 3, "dropped, since a fragment of theirs falls apart by itself": 1}, "layers": 14}, "how_steps_are_given": "Each functional's list is the reaction energy and the barrier (electronic, in eV), and log10 of the rate constant per second at 200, 300 and 400 °C. All are for the bare face, and count from reactants that lie apart, so crowding changes them. A rate is the constant times each reactant's coverage, and a landing's is for one site at its dose's pressure. The bonds and the prefactor are rev-vdW-DF2's, and the prefactor goes with the electronic barrier at 300 °C. The lists of fastest steps rank only scissions, chosen transfers and desorption, and not additions or most other reverse steps, which may be faster.", "cycle": {"simulation": "rev-vdW-DF2's at 450 °C", "outcome": "self-limited growth, off the film's composition, with solid C favoured", "its last cycle's balance for each Ru atom, to two figures, without traces but with side reactions, which an endless supply of gas can make huge": "RuCp2(g) + 2.9 SiH3Cl(g) → 0.5 Ru2Si3(s) + 1.4 SiCl2(g) + 5 C2H2(g) + 4.3 H2(g) + 0.083 HCl(g)", "route": "One closed route along that cycle's net flows, for one unit of Ru2Si3. Others run beside it, so its net reaction needn't be the balance.", "net": {"reaction": "2 RuCp2(g) + 6 SiH3Cl(g) → Ru2Si3(s) + 3 SiCl2(g) + 10 C2H2(g) + 9 H2(g)", "electronic energy, and free energy at 200, 300 and 400 °C with each gas at 1 bar, in eV": {"rev-vdW-DF2": [21.49, 10.2, 8.11, 6.0], "r²SCAN+rVV10": [23.74, 12.45, 10.37, 8.26], "optB88-vdW": [21.24, 9.95, 7.86, 5.75], "RPBE": [20.28, 8.99, 6.9, 4.8]}, "agreement": "The functionals agree on the sign at 300 °C, where they differ by up to 3.47 eV, or 42% of its mean size.", "by_other_methods": {"about": "Enthalpy at 298 K, partly from measurement. The gases and the solid's free atoms are in each method, in Gaussians, with rev-vdW-DF2's vibrations. The atoms condense by their elements' measured enthalpies of sublimation (CRC Handbook, 2000), and a compound forms from its elements in rev-vdW-DF2. It has no spin–orbit coupling, whose lowering of a heavy atom would put deposition further downhill. No rate or simulation uses it. Against the tabulated enthalpies of 12 reductions of gaseous halides and oxides by H₂, the mean absolute error was 0.46 eV (20% of the mean size) in ωB97M-V, 0.55 (23%) in ωB97M(2) and 0.35 (15%) in CCSD(T). So ωB97M-V missed our pass mark (0.5 eV and 15%). On the 26 reactions by which the slabs' methods were checked, the mean absolute error was 0.72 eV (21% of the mean size) in ωB97M-V, 0.85 (25%) in ωB97M(2) and 0.32 (9.4%) in CCSD(T). On the 3 that burn ligands, the mean absolute error was 1.68 eV (2.7% of the mean size) in ωB97M-V, 1.68 (2.7%) in ωB97M(2) and 0.32 (2.1%) in CCSD(T) (on the 1 that gave a value). No scored case had Rh or Ir.", "enthalpy_at_25_°C_eV": {"CCSD(T)": 19.74, "ωB97M-V": 19.95, "ωB97M(2)": 21.21}}}, "doses": [{"dose": "RuCp2", "sum": "2 RuCp2(g) + 2 C2* + 3 Si* → Ru2Si3(s) + 6 C2H2(g) + 4 CHCHC*", "steps": [{"step": "RuCp2(g) → RuCp2*", "times": "2", "rev-vdW-DF2": [-0.57, 0.0, 3.7, 3.7, 3.6], "r²SCAN+rVV10": [-0.71, 0.0, 3.7, 3.7, 3.6], "optB88-vdW": [-0.64, 0.0, 3.7, 3.7, 3.6], "RPBE": [0.42, 0.42, -4.5, -3.5, -2.7]}, {"step": "RuCp2* → Ru(cyclo[CCHCHCHCH])(Cp)* + H*", "times": "2", "rev-vdW-DF2": [-0.98, 0.32, 9.9, 10.3, 10.6], "r²SCAN+rVV10": [-0.97, 0.37, 9.4, 9.9, 10.2], "optB88-vdW": [-0.88, 0.39, 9.1, 9.6, 10.0], "RPBE": [0.08, 0.67, 6.2, 7.2, 8.0], "bonds_at_the_saddle": "C–H 1.57 Å", "log10_prefactor": 13.1}, {"step": "Ru(cyclo[CCHCHCHCH])(Cp)* → Ru(Cp)* + cyclo[CCHCHCHCH]*", "times": "2", "rev-vdW-DF2": [0.43, 1.12, 1.3, 3.3, 4.8], "r²SCAN+rVV10": [0.37, 1.12, 1.3, 3.4, 4.8], "optB88-vdW": [0.37, 1.09, 1.6, 3.6, 5.0], "RPBE": [0.26, 0.97, 2.9, 4.7, 5.9], "bonds_at_the_saddle": "Ru–C 3.26 Å", "log10_prefactor": 13.2}, {"step": "Ru(Cp)* → Ru(cyclo[CCHCHCHCH])* + H*", "times": "2", "rev-vdW-DF2": [0.67, 1.44, -1.7, 0.7, 2.4], "r²SCAN+rVV10": [0.72, 1.54, -2.8, -0.2, 1.6], "optB88-vdW": [0.79, 1.6, -3.4, -0.7, 1.2], "RPBE": [0.98, 1.73, -4.8, -1.9, 0.2], "bonds_at_the_saddle": "C–H 1.74 Å", "log10_prefactor": 13.3}, {"step": "Ru(cyclo[CCHCHCHCH])* → Ru* + cyclo[CCHCHCHCH]*", "times": "2", "note": "Its lowest proposed path only rose, with no saddle, so the barrier is a lower bound for that path.", "rev-vdW-DF2": [1.29, 1.74, -4.7, -1.5, 0.7], "r²SCAN+rVV10": [1.18, 1.79, -5.2, -1.9, 0.4], "optB88-vdW": [1.15, 1.6, -3.2, -0.3, 1.8], "RPBE": [1.38, 1.75, -4.8, -1.6, 0.7], "log10_prefactor": 13.8}, {"step": "cyclo[CCHCHCHCH]* → CHCHCHCHC*", "times": "4", "rev-vdW-DF2": [0.21, 1.29, -0.3, 2.0, 3.7], "r²SCAN+rVV10": [0.17, 1.36, -1.0, 1.5, 3.2], "optB88-vdW": [0.01, 1.35, -0.9, 1.6, 3.3], "RPBE": [0.22, 1.38, -1.2, 1.3, 3.1], "bonds_at_the_saddle": "C–C 2.08 Å", "log10_prefactor": 13.4}, {"step": "CHCHCHCHC* → CHCHCHC* + CH*", "times": "4", "rev-vdW-DF2": [0.71, 1.14, 1.1, 3.1, 4.6], "r²SCAN+rVV10": [0.69, 1.22, 0.2, 2.4, 3.9], "optB88-vdW": [0.98, 1.41, -1.8, 0.7, 2.5], "RPBE": [1.12, 1.35, -1.2, 1.2, 2.9], "bonds_at_the_saddle": "C–C 1.98 Å", "log10_prefactor": 13.1}, {"step": "CHCHCHC* → CHCHC* + CH*", "times": "4", "rev-vdW-DF2": [0.31, 1.54, -2.5, 0.2, 2.1], "r²SCAN+rVV10": [0.36, 1.6, -3.2, -0.3, 1.7], "optB88-vdW": [0.23, 1.63, -3.5, -0.6, 1.5], "RPBE": [0.34, 1.57, -2.8, 0.0, 1.9], "bonds_at_the_saddle": "C–C 2.14 Å", "log10_prefactor": 13.7}, {"step": "CH* → C* + H*", "times": "8", "rev-vdW-DF2": [0.42, 1.08, 3.0, 4.8, 6.1], "r²SCAN+rVV10": [0.34, 1.17, 2.0, 4.0, 5.4], "optB88-vdW": [0.44, 1.0, 3.9, 5.5, 6.7], "RPBE": [0.61, 1.19, 1.8, 3.8, 5.2], "bonds_at_the_saddle": "C–H 1.75 Å", "log10_prefactor": 14.3}, {"step": "2 C* → C2*", "times": "4", "note": "Its top isn't a converged saddle, but is held where a learned potential's was.", "rev-vdW-DF2": [-0.04, 0.5, 2.7, 4.3], "r²SCAN+rVV10": [0.17, 1.46, -2.1, 0.6, 2.5], "optB88-vdW": [-0.14, 1.2, 0.7, 2.9, 4.4], "RPBE": [-0.55, 1.02, 2.6, 4.4, 5.7], "log10_prefactor": 13.4}, {"step": "C2* + H* → CHC*", "times": "6", "rev-vdW-DF2": [-0.86, 0.71, 5.2, 6.5, 7.4], "r²SCAN+rVV10": [-0.96, 0.75, 4.8, 6.1, 7.1], "optB88-vdW": [-0.74, 0.66, 5.7, 6.9, 7.7], "RPBE": [-0.86, 0.74, 4.8, 6.2, 7.1], "bonds_at_the_saddle": "C–H 1.50 Å", "log10_prefactor": 12.7}, {"step": "CHC* + H* → C2H2*", "times": "6", "rev-vdW-DF2": [-0.38, 0.8, 4.3, 5.7, 6.8], "r²SCAN+rVV10": [-0.42, 0.88, 3.4, 5.0, 6.2], "optB88-vdW": [-0.45, 0.82, 4.1, 5.6, 6.6], "RPBE": [-0.46, 0.81, 4.2, 5.7, 6.7], "bonds_at_the_saddle": "C–H 1.57 Å", "log10_prefactor": 12.8}, {"step": "C2H2* → C2H2(g)", "times": "6", "rev-vdW-DF2": [1.87, 1.87, -1.9, 1.5, 3.8], "r²SCAN+rVV10": [2.08, 2.08, -4.2, -0.4, 2.2], "optB88-vdW": [1.77, 1.77, -0.8, 2.3, 4.5], "RPBE": [1.11, 1.11, 6.2, 8.1, 9.5], "log10_prefactor": 17.9}, {"step": "Ru* → Ru(s)", "times": "2", "reaction_energy_eV": {"rev-vdW-DF2": -1.86, "r²SCAN+rVV10": -1.65, "optB88-vdW": -1.77, "RPBE": -1.63}}, {"step": "2/3 Ru(s) + Si* → 1/3 Ru2Si3(s)", "times": "3", "reaction_energy_eV": {"rev-vdW-DF2": -1.12, "r²SCAN+rVV10": -1.31, "optB88-vdW": -1.09, "RPBE": -1.26}}]}, {"dose": "SiH3Cl", "sum": "6 SiH3Cl(g) + 4 CHCHC* → 3 SiCl2(g) + 4 C2H2(g) + 9 H2(g) + 2 C2* + 3 Si*", "steps": [{"step": "SiH3Cl(g) → SiH3Cl*", "times": "6", "rev-vdW-DF2": [-1.68, 0.0, 5.0, 5.0, 4.9], "r²SCAN+rVV10": [-1.9, 0.0, 5.0, 5.0, 4.9], "optB88-vdW": [-1.5, 0.0, 5.0, 5.0, 4.9], "RPBE": [-0.93, 0.0, 5.0, 5.0, 4.9]}, {"step": "CHCHC* → CHC* + CH*", "times": "4", "rev-vdW-DF2": [0.96, 1.49, -1.6, 1.1, 2.9], "r²SCAN+rVV10": [0.94, 1.5, -1.7, 1.0, 2.9], "optB88-vdW": [1.07, 1.61, -2.8, 0.1, 2.1], "RPBE": [1.08, 1.64, -3.2, -0.2, 1.8], "bonds_at_the_saddle": "C–C 2.09 Å", "log10_prefactor": 14.2}, {"step": "SiH3Cl* → SiH2Cl* + H*, with no saddle by assumption", "times": "6", "note": "Many starts of SiH3Cl* fell apart as they relaxed on the learned potential PET-MAD, so the simulation lets it split and rejoin with no saddle, beside any path that has one. DFT didn't test that.", "reaction_energy_eV": {"rev-vdW-DF2": -0.01, "r²SCAN+rVV10": 0.03, "optB88-vdW": -0.04, "RPBE": 0.01}}, {"step": "SiH2Cl* → SiHCl* + H*", "times": "6", "rev-vdW-DF2": [0.22, 0.52, 8.7, 9.6, 10.2], "r²SCAN+rVV10": [0.29, 0.63, 7.5, 8.6, 9.4], "optB88-vdW": [0.22, 0.55, 8.4, 9.3, 10.0], "RPBE": [0.25, 0.58, 8.0, 9.1, 9.8], "bonds_at_the_saddle": "Si–H 3.51 Å", "log10_prefactor": 14.2}, {"step": "SiHCl* → SiCl* + H*", "times": "6", "rev-vdW-DF2": [0.0, 10.5, 11.0, 11.3], "r²SCAN+rVV10": [-0.04, 10.4, 10.9, 11.3], "optB88-vdW": [0.09, 0.44, 9.3, 10.0, 10.5], "RPBE": [0.02, 0.37, 10.0, 10.6, 11.0], "bonds_at_the_saddle": "Si–H 3.38 Å", "log10_prefactor": 13.9}, {"step": "SiCl* → Cl* + Si*", "times": "3", "rev-vdW-DF2": [0.71, 0.82, 3.9, 5.4, 6.5], "r²SCAN+rVV10": [0.86, 0.99, 2.1, 4.0, 5.2], "optB88-vdW": [0.72, 0.79, 4.2, 5.7, 6.7], "RPBE": [1.0, 1.05, 1.4, 3.4, 4.7], "bonds_at_the_saddle": "Si–Cl 2.49 Å", "log10_prefactor": 12.6}, {"step": "SiCl* + Cl* → SiCl2*", "times": "3", "rev-vdW-DF2": [-0.42, 10.8, 11.0, 11.2], "r²SCAN+rVV10": [-0.42, 0.17, 10.4, 10.7, 10.9], "optB88-vdW": [-0.49, 0.09, 11.2, 11.4, 11.5], "RPBE": [-0.52, 10.8, 11.0, 11.2], "bonds_at_the_saddle": "Si–Cl 2.58 Å", "log10_prefactor": 12.2}, {"step": "SiCl2* → SiCl2(g)", "times": "3", "rev-vdW-DF2": [2.54, 2.54, -9.3, -4.8, -1.6], "r²SCAN+rVV10": [2.88, 2.88, -12.9, -7.7, -4.1], "optB88-vdW": [2.48, 2.48, -8.6, -4.2, -1.1], "RPBE": [1.82, 1.82, -1.5, 1.6, 3.8], "log10_prefactor": 17.6}, {"step": "CH* → C* + H*", "times": "4", "values": "as above"}, {"step": "CHC* + H* → C2H2*", "times": "4", "values": "as above"}, {"step": "C2H2* → C2H2(g)", "times": "4", "values": "as above"}, {"step": "2 C* → C2*", "times": "2", "values": "as above"}, {"step": "2 H* → H2*", "times": "9", "rev-vdW-DF2": [0.1, 0.2, 10.9, 11.2, 11.5], "r²SCAN+rVV10": [0.07, 0.17, 11.2, 11.5, 11.7], "optB88-vdW": [0.12, 0.24, 10.4, 10.8, 11.2], "RPBE": [0.05, 0.16, 11.3, 11.6, 11.8], "bonds_at_the_saddle": "H–H 1.32 Å", "log10_prefactor": 12.9}, {"step": "H2* → H2(g)", "times": "9", "rev-vdW-DF2": [0.35, 0.35, 11.5, 12.1, 12.4], "r²SCAN+rVV10": [0.48, 0.48, 10.1, 10.9, 11.4], "optB88-vdW": [0.26, 0.26, 12.5, 12.8, 13.1], "RPBE": [13.0, 13.1, 13.1], "log10_prefactor": 15.1}]}]}, "competing_reactions": {"fastest_steps_of_each_reactant_and_ligand": {"RuCp2*": [{"step": "RuCp2* → RuCp2(g)", "rev-vdW-DF2": [0.57, 0.57, 10.6, 11.5, 12.1], "r²SCAN+rVV10": [0.71, 0.71, 9.1, 10.2, 11.0], "optB88-vdW": [0.64, 0.64, 9.8, 10.8, 11.5], "RPBE": [-0.42, 0.0, 13.0, 13.1, 13.1], "log10_prefactor": 16.5}, {"step": "RuCp2* + H* → Ru(Cp)* + CpH*", "note": "Its top isn't a converged saddle, but is held where a learned potential's was.", "rev-vdW-DF2": [-1.2, 10.8, 11.0, 11.1], "r²SCAN+rVV10": [-1.22, 0.19, 10.1, 10.4, 10.7], "optB88-vdW": [-1.11, 0.08, 11.4, 11.5, 11.6], "RPBE": [-0.4, 0.08, 11.3, 11.4, 11.5], "log10_prefactor": 12.1}, {"step": "RuCp2* → Ru(cyclo[CCHCHCHCH])(Cp)* + H*", "values": "as above"}], "SiH3Cl*": [{"step": "SiH3Cl* → SiH2Cl* + H*, with no saddle by assumption", "values": "as above"}, {"step": "SiH3Cl* → SiH2Cl* + H*", "rev-vdW-DF2": [-0.01, 10.4, 10.9, 11.3], "r²SCAN+rVV10": [0.03, 0.42, 9.4, 10.1, 10.7], "optB88-vdW": [-0.04, 10.4, 10.9, 11.3], "RPBE": [0.01, 0.38, 9.9, 10.5, 11.0], "bonds_at_the_saddle": "Si–H 3.26 Å", "log10_prefactor": 13.9}, {"step": "SiH3Cl* → SiH3* + Cl*", "rev-vdW-DF2": [0.34, 0.8, 4.7, 6.1, 7.1], "r²SCAN+rVV10": [0.43, 0.87, 3.9, 5.5, 6.6], "optB88-vdW": [0.29, 0.83, 4.3, 5.8, 6.9], "RPBE": [0.48, 1.01, 2.4, 4.2, 5.5], "bonds_at_the_saddle": "Si–Cl 2.86 Å", "log10_prefactor": 13.1}, {"step": "SiH3Cl* → SiH3Cl(g)", "rev-vdW-DF2": [1.68, 1.68, -1.1, 1.9, 4.0], "r²SCAN+rVV10": [1.9, 1.9, -3.4, 0.0, 2.4], "optB88-vdW": [1.5, 1.5, 0.9, 3.6, 5.4], "RPBE": [0.93, 0.93, 6.9, 8.5, 9.7], "log10_prefactor": 16.7}], "(Cp)*": [{"step": "(Cp)* → cyclo[CCHCHCHCH]* + H*", "rev-vdW-DF2": [0.36, 1.13, 3.2, 5.1, 6.5], "r²SCAN+rVV10": [1.17, 2.9, 4.9, 6.2], "optB88-vdW": [0.3, 1.15, 3.1, 5.0, 6.4], "RPBE": [0.35, 1.02, 4.4, 6.1, 7.3], "bonds_at_the_saddle": "C–H 1.70 Å", "log10_prefactor": 15.1}]}, "the_precursor_alone": {"about": "One dose and purge of the precursor on the clean face at 400 °C, in rev-vdW-DF2's simulation.", "gases_given_off_less_taken_up_per_nm2": {"H2(g)": 3.0, "RuCp2(g)": -1.4, "C2H2(g)": 0.8}, "left_on_each_nm2": {"CHCHC*": 3.1, "C2*": 1.4, "CHC*": 0.11, "cyclo[CCHCHCHCH]*": 0.074}, "one_of_its_routes": "3 RuSi(s) + RuCp2(g) → Ru4Si3(s) + 2 CHCHC* + 3 H2(g) + 2 C2*", "steps": [{"step": "RuCp2(g) → RuCp2*", "values": "as above"}, {"step": "RuCp2* → Ru(cyclo[CCHCHCHCH])(Cp)* + H*", "values": "as above"}, {"step": "Ru(cyclo[CCHCHCHCH])(Cp)* → Ru(Cp)* + cyclo[CCHCHCHCH]*", "values": "as above"}, {"step": "Ru(Cp)* → Ru(cyclo[CCHCHCHCH])* + H*", "values": "as above"}, {"step": "Ru(cyclo[CCHCHCHCH])* → Ru* + cyclo[CCHCHCHCH]*", "values": "as above"}, {"step": "cyclo[CCHCHCHCH]* → CHCHCHCHC*", "times": "2", "values": "as above"}, {"step": "CHCHCHCHC* → CHCHCHC* + CH*", "times": "2", "values": "as above"}, {"step": "CHCHCHC* → CHCHC* + CH*", "times": "2", "values": "as above"}, {"step": "CH* → C* + H*", "times": "4", "values": "as above"}, {"step": "2 C* → C2*", "times": "2", "values": "as above"}, {"step": "2 H* → H2*", "times": "3", "values": "as above"}, {"step": "H2* → H2(g)", "times": "3", "values": "as above"}, {"step": "Ru* → Ru(s)", "values": "as above"}, {"step": "4 RuSi(s) → Ru4Si3(s) + Si*", "times": "3/4", "reaction_energy_eV": {"rev-vdW-DF2": 1.35, "r²SCAN+rVV10": 1.62, "optB88-vdW": 1.16, "RPBE": 1.5}}, {"step": "4/3 Ru(s) + Si* → 1/3 Ru4Si3(s)", "times": "3/4", "reaction_energy_eV": {"rev-vdW-DF2": -1.29, "r²SCAN+rVV10": -1.57, "RPBE": -1.47}}]}, "by_thermodynamics": {"about": "Each reactant's most favourable overall reaction by itself or with the film, whatever its rate, among the calculated solids and this network's gases, by rev-vdW-DF2's free energy at 300 °C.", "RuCp2": {"reaction": "RuCp2(g) → Ru(s) + 15/2 C(s) + 5/2 CH4(g)", "electronic energy, and free energy at 200, 300 and 400 °C with each gas at 1 bar, in eV": {"rev-vdW-DF2": [-4.56, -5.42, -5.58, -5.74], "r²SCAN+rVV10": [-4.64, -5.5, -5.66, -5.82], "optB88-vdW": [-4.73, -5.59, -5.76, -5.91], "RPBE": [-3.37, -4.23, -4.39, -4.54]}, "agreement": "The functionals agree on the sign at 300 °C, where they differ by up to 1.37 eV, or 26% of its mean size."}, "SiH3Cl": {"reaction": "3/2 RuSi(s) + SiH3Cl(g) → 3/4 Ru2Si3(s) + 1/4 SiCl4(g) + 3/2 H2(g)", "electronic energy, and free energy at 200, 300 and 400 °C with each gas at 1 bar, in eV": {"rev-vdW-DF2": [-0.65, -0.96, -1.01, -1.07], "r²SCAN+rVV10": [-0.55, -0.85, -0.91, -0.97], "optB88-vdW": [-0.64, -0.95, -1.0, -1.06], "RPBE": [-0.43, -0.73, -0.79, -0.85]}, "agreement": "The functionals agree on the sign at 300 °C, where they differ by up to 0.22 eV, or 24% of its mean size."}}, "decomposition_in_the_gas": {"method": "Single points in Gaussian bases in our DFT code, on PBE0-D3(BJ) structures, for the single steps that a search with the learned potential OrbMol-v2 found likeliest. Saddles have transition-state theory's rates, and bonds that break without one a ceiling, from rejoining at every collision. The rates are for 10 Pa of the vapour in 100 Pa of N2, and are forward ones alone, so less is lost where the products rejoin. Surfaces, chains and routes of several steps aren't counted, and can be far faster. Against 5 measured rates of silanes' and aluminium alkyls' eliminations at high pressure, the rates were off by a mean factor of 18.1 in ωB97M-V, 19.8 in PBE0-D3(BJ) and 86.0 in r²SCAN-D4. As free-energy barriers, in ωB97M-V, 8 differences between them of over 0.2 eV (0.68 on average) were 29% off, and 100% had the right sign. So ωB97M-V missed our pass mark (tenfold, with differences under 50% off and 85% right in sign). No transition metal's rate was checked, nor the slowing at low pressure. These rates aren't in the simulation.", "RuCp2": {"fastest_at_400_°C": "RuCp2 → Ru(cyclo[CCHCHCHCH])Cp + H", "log10 of a ceiling on the calculated channels' forward rate per second at 200, 300 and 400 °C": {"ωB97M-V": [-35.8, -26.4, -19.7], "PBE0-D3(BJ)": [-33.4, -24.4, -18.0], "r²SCAN-D4": [-32.1, -23.3, -17.1], "ωB97M(2)": [-35.1, -25.8, -19.2], "CCSD(T)": [-34.8, -25.5, -19.0]}}, "SiH3Cl": {"fastest_at_400_°C": "SiH3Cl → SiHCl + H2", "log10 of the calculated channels' forward rate per second at 200, 300 and 400 °C": {"ωB97M-V": [-16.1, -11.2, -7.7], "PBE0-D3(BJ)": [-14.9, -10.2, -6.9], "r²SCAN-D4": [-14.4, -9.8, -6.6], "ωB97M(2)": [-17.2, -12.1, -8.5], "CCSD(T)": [-16.5, -11.5, -8.0]}}}}, "simulated_growth": {"about": "Simulated every 25 °C. Growth is the metal's atoms a nm² in the last cycle, and counts from 0.15. It's unlimited, as in chemical vapour deposition, if it's over 30 or if a dose of the precursor by itself still deposits over a quarter as much after 200 to 1,900 s of it, on the shared steps, which lack any traps or routes that this cycle's add. That deposit may then still be changing, by tenfold or more. What one reactant deposits otherwise is named at about that share, and etching is a net loss of the metal. Such rates assume an endless supply of gas. Self-limited growth needn't be saturated, since the cycle may clear the residues that stop a reactant by itself. A window is where growth is self-limited, the metal's share of the deposit is within 9 at.% of the film's, the precursor doesn't go on depositing with its residues, and no foreign solid is named. One is named only if it's favoured at the end of every dose (in unlimited growth, of the precursor's), among the elements and the incomplete set of compounds, nearly all binary, that were calculated. The face also has to hold over one atom a nm² of each of its foreign elements, even if only in whole ligands, so a solid may be favoured within a window too. Of several, the one that gains most for each of its atoms is named, though another may be more stable. All four functionals put every checked deposition from a halide, a carbonyl or RuO4 too far uphill, by about half of its enthalpy's mean size, so a lack of growth, or etching, may be false even where they agree.", "doubt": "Any metal from the precursor by itself grows at this compound face's rates, though it would soon cover the face, so such growth may be false. The precursor's carbon has no sink in the model's main runs, so any that stays shuts the face, and limits the growth by assumption. A lack of deposition by the precursor alone, or a window's upper end, is therefore no sign that it's stable. In the other limit, if its carbon can also become graphite with no barrier, which may be too easy, the precursor alone first goes on depositing at 350 °C in rev-vdW-DF2. Only bare C atoms and chains become graphite, so any other fragments can jam the face, and delay that by over 100 K. Near or below the simulated amounts of SiCl*, DFT's layers rebuild the face or react, so their saturation is unsure, and a real face may go on reacting.", "rev-vdW-DF2": {"outcomes": {"50 to 250 °C": "no growth of RuSi, with solid C favoured", "275 to 375 °C": "no growth of RuSi, with solid SiC favoured", "400 to 425 °C": "no growth of RuSi, with solid C favoured", "450 to 575 °C": "self-limited growth, off the film's composition, with solid C favoured", "600 °C": "self-limited growth, off the film's composition, with solid SiC favoured", "625 to 650 °C": "self-limited growth, off the film's composition, with solid C favoured"}, "°C": [100, 150, 200, 250, 300, 350, 400], "Ru in a cycle": [0, 0, 0, 0, 0, 0.022, 0.079], "Si in a cycle": [0, 0, 0, 0, 0.0073, 0.033, 0.12], "Ru from the precursor alone, with no sink for its carbon": [0, 0, 0, 0, 0.0097, 0, 0], "Ru from the precursor alone, if its residues can form solids, and its carbon graphite, with no barrier": [0, 0, 0, 0, 0.012, 0.63, 2.7], "still_changing_in_the_last_cycle": "300 °C", "C left in broken ligands by its first dose": [9.4, 9.4, 9.4, 9.4, 9.6, 10, 13], "at_400_°C_where_the_cycles_give_no_growth": {"left_on_each_nm2": {"Si*": 14, "C2*": 3.6, "CHCHC*": 0.53, "CHC*": 0.086}, "most_limiting_step": "C2H2* → C2H2(g), in the dose and purge of SiH3Cl. Its barrier on the bare face is 1.87 eV. Made ten times faster both ways, it raises the growth a few cycles later from 0.079 to 0.15, the most of 20 tried that pile up no residue. Over the last 20 of 200 more cycles the mean growth is 0.15 with that haste, and 0.079 without."}}, "r²SCAN+rVV10": {"outcomes": {"50 °C": "no growth of RuSi", "75 to 350 °C": "no growth of RuSi, with solid C favoured", "375 to 400 °C": "no growth of RuSi, with solid SiC favoured", "425 °C": "no growth of RuSi, with solid C favoured", "450 °C": "self-limited growth, off the film's composition, with solid C favoured", "475 to 525 °C": "self-limited growth, off the film's composition, with solid C favoured; the precursor by itself deposits more if its residues can form RuC (which is unstable to its elements at 300 °C, and so stands for an impure film)", "550 to 650 °C": "self-limited growth, off the film's composition, with solid C favoured"}, "°C": [100, 150, 200, 250, 300, 350, 400], "Ru in a cycle": [0, 0, 0, 0, 0, 0, 0.066], "Si in a cycle": [0, 0, 0, 0, 0, 0.005, 0.099], "Ru from the precursor alone, with no sink for its carbon": [0, 0, 0, 0, 0, 0.025, 0], "Ru from the precursor alone, if its residues can form solids, and its carbon graphite, with no barrier": [0, 0, 0, 0, 0, 0.071, 1.9], "C left in broken ligands by its first dose": [9.1, 9.4, 9.4, 9.4, 9.5, 9.7, 12], "at_400_°C_where_the_cycles_give_no_growth": {"left_on_each_nm2": {"Si*": 14, "CHCHC*": 3.4, "C2*": 0.99, "CHC*": 0.28}, "most_limiting_step": "C2H2* → C2H2(g), in the dose and purge of SiH3Cl. Its barrier on the bare face is 2.08 eV. Made ten times faster both ways, it raises the growth a few cycles later from 0.066 to 0.2, the most of 20 tried that pile up no residue. Over the last 20 of 200 more cycles the mean growth is 0.2 with that haste, and 0.066 without."}}, "optB88-vdW": {"outcomes": {"50 °C": "no growth of RuSi", "75 to 225 °C": "no growth of RuSi, with solid C favoured", "250 to 650 °C": "no growth of RuSi, with solid SiC favoured"}, "°C": [100, 150, 200, 250, 300, 350, 400], "Ru in a cycle": [0, 0, 0, 0, 0, 0, 0], "Si in a cycle": [0, 0, 0, 0, 0.0075, 0, 0], "Ru from the precursor alone, with no sink for its carbon": [0, 0, 0, 0, 0.0057, 0.0062, 0], "Ru from the precursor alone, if its residues can form solids, and its carbon graphite, with no barrier": [0, 0, 0, 0, 0.0072, 0.2, 1.9], "C left in broken ligands by its first dose": [8.4, 9.2, 9.4, 9.4, 9.6, 11, 12], "at_400_°C_where_the_cycles_give_no_growth": {"left_on_each_nm2": {"Si*": 15, "C2*": 3.5, "CHCHC*": 1.3}, "most_limiting_step": "Ru(Cp)* → Ru(cyclo[CCHCHCHCH])* + H*, in the dose and purge of RuCp2. Its barrier on the bare face is 1.60 eV. Made ten times faster both ways, it raises the growth a few cycles later from 5.7e-06 to 5.5e-05, the most of 19 tried that pile up no residue. Over the last 20 of 200 more cycles the mean growth is 1.9e-05 with that haste, and 2.3e-06 without."}}, "RPBE": {"outcomes": {"50 to 650 °C": "no growth of RuSi"}, "°C": [100, 150, 200, 250, 300, 350, 400], "Ru in a cycle": [0, 0, 0, 0, 0, 0, 0], "Si in a cycle": [0, 0, 0, 0, 0, 0, 0], "Ru from the precursor alone, with no sink for its carbon": [0, 0, 0, 0, 0, 0, 0], "Ru from the precursor alone, if its residues can form solids, and its carbon graphite, with no barrier": [0, 0, 0, 0, 0, 0, 0], "C left in broken ligands by its first dose": [0, 0, 0, 0, 0, 0, 0], "at_400_°C_where_the_cycles_give_no_growth": {"left_on_each_nm2": {"Si*": 14}, "most_limiting_step": "RuCp2* → Ru(cyclo[CCHCHCHCH])(Cp)* + H*, in the dose and purge of RuCp2. Its barrier on the bare face is 0.67 eV. Made ten times faster both ways, it raises the growth a few cycles later from 3.8e-07 to 3.8e-06, the most of 21 tried that pile up no residue. Over the last 20 of 200 more cycles the mean growth is 3.8e-06 with that haste, and 3.8e-07 without."}}, "rev-vdW-DF2, if every adsorbate crowds every other": {"50 to 425 °C": "no growth of RuSi", "450 °C": "no growth of RuSi; the precursor by itself deposits more if its residues can form RuC (which is unstable to its elements at 300 °C, and so stands for an impure film)", "475 °C": "no growth of RuSi", "500 to 650 °C": "no growth of RuSi; the precursor by itself deposits more if its residues can form RuC (which is unstable to its elements at 300 °C, and so stands for an impure film)"}, "rev-vdW-DF2, if a metal atom can join or leave the film with one halogen, as at a kink": {"50 to 250 °C": "no growth of RuSi, with solid C favoured", "275 to 375 °C": "no growth of RuSi, with solid SiC favoured", "400 to 425 °C": "no growth of RuSi, with solid C favoured", "450 to 575 °C": "self-limited growth, off the film's composition, with solid C favoured", "600 °C": "self-limited growth, off the film's composition, with solid SiC favoured", "625 to 650 °C": "self-limited growth, off the film's composition, with solid C favoured"}}, "one_simulated_cycle": {"about": "Cycle 5 of rev-vdW-DF2's simulation at 450 °C, on each nm². Only the largest amounts are given.", "doses": [{"dose": "RuCp2", "gases_given_off_less_taken_up": {"RuCp2(g)": -0.15, "C2H2(g)": 0.1, "H2(g)": 0.03, "SiCl2(g)": 0.0074}, "left_after_its_purge": {"Si*": 14, "C2*": 3.8, "CHCHC*": 0.64}, "change_in_solids": {"Ru2Si3(s)": 0.077}}, {"dose": "SiH3Cl", "gases_given_off_less_taken_up": {"C2H2(g)": 0.68, "H2(g)": 0.64, "SiH3Cl(g)": -0.45, "SiCl2(g)": 0.21, "HCl(g)": 0.013}, "left_after_its_purge": {"Si*": 15, "C2*": 4.1}, "change_in_solids": {}}]}, "simulated_window_up_to_400_°C": {"rev-vdW-DF2": "none", "r²SCAN+rVV10": "none", "optB88-vdW": "none", "RPBE": "none", "agreement": "No functional has one.", "rev-vdW-DF2, if every adsorbate crowds every other": "none", "rev-vdW-DF2, if a metal atom can join or leave the film with one halogen, as at a kink": "none"}}